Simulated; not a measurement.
{"formula": "YMgRh4Al2", "space_group": "P4/mmm", "property": "Bader charges", "method": {"name": "r²SCAN, with Bader's analysis of the density", "program": "our DFT code", "known_error": "In our tests on over 100 crystals, our DFT code's and VASP's mean charges of an element differed by 0.01 e in the median, and by about 0.3 e at most, in perchlorates, where our DFT code's match a calculation with all the electrons."}, "notes": ["Sites are numbered by element in the order of the structure's list, and are given only where an element's atoms differ by 0.05 e or more.", "A Bader charge is not an oxidation state: in a salt it's usually smaller, and in an alloy it also counts how the atoms share the space.", "Our own script averages the atoms' charges, and gives any maximum of the density on a bond between two like atoms of a non-metal or metalloid to those atoms.", "Electrons between the atoms, as in an electride, count as an atom's unless the density has a maximum there."], "structure": {"cell": {"a": 4.399, "c": 6.262}, "sites": [["Y", "1a", 0, 0, 0], ["Mg", "1d", 0.5, 0.5, 0.5], ["Rh", "4i", 0, 0.5, 0.264], ["Al", "1b", 0, 0, 0.5], ["Al", "1c", 0.5, 0.5, 0]], "relaxed_in": "r²SCAN", "starting_structure": "a calculated one from the Open Quantum Materials Database"}, "values": {"mean_charges_e": {"Y": 1.6, "Mg": 1.6, "Rh": -1.58, "Al": 1.57}, "charges_of_unlike_sites_e": {"Al1": 1.73, "Al2": 1.41}, "mean_basin_volumes_Å3": {"Y": 12.3, "Mg": 5.0, "Rh": 22.1, "Al": 7.9}}, "ground_state": {"method": "r²SCAN", "program": "our DFT code", "energy_above_hull_meV_per_atom": 75, "magnetic_order": "none"}, "run_times": {"this_property": ["Our DFT code, r²SCAN single point with Bader charges (8 atoms, 720 k-points): 23 s on 4 vCPUs (AMD EPYC)."]}}